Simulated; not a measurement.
{"material": "amorphous Hf₀.₇Ge₀.₃O₁.₄₅N₀.₃₆ on 4H-SiC", "family": "amorphous insulators on GaN and silicon carbide", "design": {"channel": "4H-SiC", "host": "Hf", "guest": "Ge", "share": 0.3, "nitrogen": 0.2}, "what": "one cell of amorphous Hf₀.₇Ge₀.₃O₁.₄₅N₀.₃₆", "formula": "Hf26Ge11N14O53", "method": "Quenched from the melt with the learned potential PET-MAD, which also gave the vibrations, and relaxed with its cell in r²SCAN (our DFT code). The gap with vibrations is from one snapshot, so its difference from the gap at rest is noisy. A gap is at Γ. It passes over one filled level for every 20 anions, and up to as many empty ones that are spread over fewer than ten atoms. The optical permittivity is from r²SCAN in VASP.", "check_against_measurements": {"summary": "Barriers for holes were compared with 18 photoemission values from three groups, mostly of simple oxides on GaN. A change of insulator within one group's values was 0.63 eV off, against 1.03 eV for predicting no change, but among the metal oxides alone it was hardly better than predicting no change. Barriers for electrons failed the same check (1.6 eV off, no better than no change), and oxynitrides, the interface's own dipole and the other properties are unchecked.", "properties": {"barrier for holes": {"bar": "missed, with an error in a change of 0.63 eV, where 0.5 was allowed and predicting no change gives 1.03", "least_change_taken_as_resolved": "0.65 eV"}}, "failed": {"barrier for electrons": "an error in a change of 1.63 eV, against a bar of 0.50 and 1.60 for predicting no change"}}, "known_limit": "Against 12 measured cases on GaN and SiC, ten of this method's conduction edges were within about 0.8 eV, as often high as low. MgO's was about 3 eV too low, and that of an oxide of Al and Ti 1.5 eV too high. So a change in the barrier for electrons between insulators was no better than predicting none.", "caveats": ["By our own rule, a cell is partly crystallised if its cations' strongest Bragg peak is over half a perfect crystal's. Glassy ones have 0.15 to 0.4 of it, and some lie between.", "The hybrid's gaps of these glasses can miss those of real films by about 2 eV either way. Silica's is 9.9 eV against a measured 8.9 (Afanas'ev and Stesmans, 2000), and MgO's barriers on GaN are 2.3 eV for holes and 0.1 for electrons, against a measured 1.2 and 2.8 (Supardan and colleagues, 2019)."], "quench_ps": 14.7, "partly_crystallised": false, "density_g_cm3": 7.864, "optical_permittivity_zz": 4.313, "gap_ev": {"r2scan": 3.461, "hse06": 4.364, "dielectric_dependent_pbe0": 4.95, "dielectric_dependent_pbe0_with_vibrations": 4.425}, "cations": {"Ge": {"anions_around": 4.0, "median_bond_angstrom": 1.816}, "Hf": {"anions_around": 6.385, "median_bond_angstrom": 2.12}}, "largest_force_left_ev_angstrom": 0.02, "structure_from_learned_potential": {"lattice_angstrom": [[11.138, 0.0, 0.0], [0.0, 11.138, 0.0], [0.0, 0.0, 11.138]], "sites_fractional": [["O", 0.5961, 0.3754, 0.7575], ["O", 0.2395, 0.1509, 0.4701], ["O", 0.8735, 0.1714, 0.3799], ["O", 0.5208, 0.3025, 0.9738], ["N", 0.137, 0.7604, 0.2903], ["O", 0.619, 0.5979, 0.9144], ["Hf", 0.2614, 0.9703, 0.5159], ["Hf", 0.7167, 0.4493, 0.421], ["Hf", 0.7433, 0.8347, 0.1507], ["O", 0.6621, 0.1006, 0.4482], ["Hf", 0.7159, 0.1515, 0.2807], ["O", 0.6932, 0.5339, 0.5868], ["N", 0.1364, 0.5686, 0.5713], ["Hf", 0.3194, 0.5793, 0.7336], ["Hf", 0.1249, 0.1438, 0.016], ["O", 0.763, 0.3144, 0.5507], ["Ge", 0.578, 0.0068, 0.9392], ["O", 0.3854, 0.6947, 0.3226], ["O", 0.5006, 0.1889, 0.6427], ["O", 0.2538, 0.0055, 0.6845], ["Ge", 0.3884, 0.5812, 0.0217], ["Ge", 0.8931, 0.5902, 0.2665], ["Hf", 0.4221, 0.5145, 0.298], ["O", 0.4674, 0.0457, 0.0411], ["N", 0.4869, 0.9614, 0.7954], ["N", 0.3953, 0.7299, 0.9562], ["Hf", 0.8051, 0.1344, 0.5539], ["O", 0.9115, 0.9991, 0.7944], ["O", 0.5074, 0.122, 0.2803], ["N", 0.1901, 0.699, 0.7856], ["Ge", 0.2456, 0.781, 0.9148], ["O", 0.9931, 0.1216, 0.5888], ["O", 0.3093, 0.9478, 0.3239], ["O", 0.9406, 0.1534, 0.0257], ["Hf", 0.2096, 0.368, 0.1744], ["N", 0.0968, 0.2002, 0.844], ["Ge", 0.6813, 0.2619, 0.9764], ["N", 0.6705, 0.8754, 0.966], ["O", 0.3687, 0.5723, 0.5485], ["Ge", 0.9855, 0.1447, 0.7482], ["N", 0.8698, 0.2581, 0.7615], ["O", 0.3101, 0.3939, 0.6928], ["O", 0.1342, 0.7432, 0.0257], ["Hf", 0.0661, 0.1769, 0.4177], ["Hf", 0.4385, 0.317, 0.8033], ["Ge", 0.1679, 0.9208, 0.2548], ["Ge", 0.1468, 0.6547, 0.1644], ["O", 0.3918, 0.3555, 0.2118], ["O", 0.9228, 0.4924, 0.6581], ["O", 0.6271, 0.3067, 0.3624], ["Hf", 0.9675, 0.8341, 0.4357], ["O", 0.5987, 0.7948, 0.4725], ["Hf", 0.5682, 0.7532, 0.8594], ["Hf", 0.0227, 0.6371, 0.7254], ["N", 0.7805, 0.3892, 0.9577], ["N", 0.6939, 0.1166, 0.9147], ["O", 0.698, 0.0186, 0.6643], ["O", 0.4093, 0.3535, 0.4445], ["O", 0.9981, 0.5268, 0.8754], ["O", 0.567, 0.5518, 0.3998], ["O", 0.6739, 0.7656, 0.7051], ["O", 0.3735, 0.4833, 0.8901], ["Hf", 0.2414, 0.6887, 0.4516], ["Ge", 0.5408, 0.0336, 0.6546], ["O", 0.8582, 0.9448, 0.5199], ["O", 0.5822, 0.8327, 0.2236], ["O", 0.2754, 0.2112, 0.0968], ["Hf", 0.2572, 0.4051, 0.5194], ["O", 0.7822, 0.6658, 0.0698], ["Ge", 0.332, 0.0222, 0.8162], ["Hf", 0.7625, 0.3994, 0.7097], ["O", 0.1343, 0.8301, 0.515], ["O", 0.3576, 0.8088, 0.5181], ["O", 0.8576, 0.7494, 0.3045], ["O", 0.3506, 0.1704, 0.8551], ["O", 0.0917, 0.3328, 0.0419], ["O", 0.2418, 0.4998, 0.357], ["Hf", 0.9456, 0.7046, 0.9953], ["O", 0.0818, 0.3391, 0.5172], ["N", 0.9095, 0.8655, 0.0553], ["Hf", 0.4564, 0.2038, 0.1252], ["O", 0.4579, 0.0098, 0.5129], ["Hf", 0.5602, 0.6543, 0.565], ["O", 0.5099, 0.5443, 0.1246], ["O", 0.2413, 0.9415, 0.9168], ["O", 0.108, 0.2787, 0.2838], ["O", 0.7529, 0.5111, 0.2365], ["O", 0.4678, 0.6737, 0.7225], ["Hf", 0.6833, 0.5182, 0.0585], ["Hf", 0.8464, 0.0127, 0.9733], ["Hf", 0.4747, 0.8512, 0.3596], ["Hf", 0.4952, 0.1973, 0.4458], ["O", 0.14, 0.9997, 0.1277], ["Ge", 0.0045, 0.4804, 0.5211], ["O", 0.9121, 0.7505, 0.8185], ["O", 0.9277, 0.741, 0.5901], ["N", 0.0017, 0.5831, 0.1478], ["O", 0.6566, 0.2511, 0.1374], ["O", 0.7587, 0.0164, 0.1725], ["Hf", 0.8226, 0.8603, 0.6877], ["O", 0.0667, 0.9904, 0.3661], ["Hf", 0.966, 0.3491, 0.9114], ["N", 0.2694, 0.5512, 0.1307], ["N", 0.9025, 0.5047, 0.4035]]}, "structure_after_r2scan": {"lattice_angstrom": [[11.122, 0.049, -0.023], [0.049, 10.904, 0.081], [-0.023, 0.081, 11.291]], "sites_fractional": [["O", 0.5967, 0.374, 0.7645], ["O", 0.2388, 0.163, 0.4689], ["O", 0.8717, 0.1794, 0.38], ["O", 0.5172, 0.3034, 0.9763], ["N", 0.1386, 0.7594, 0.2915], ["O", 0.6144, 0.5939, 0.9257], ["Hf", 0.2617, 0.9747, 0.5143], ["Hf", 0.7154, 0.454, 0.4243], ["Hf", 0.7457, 0.835, 0.1489], ["O", 0.6646, 0.1023, 0.448], ["Hf", 0.717, 0.1528, 0.2797], ["O", 0.6899, 0.5374, 0.5893], ["N", 0.1416, 0.5679, 0.5794], ["Hf", 0.3129, 0.5798, 0.7287], ["Hf", 0.1403, 0.1338, 0.0022], ["O", 0.7549, 0.316, 0.5523], ["Ge", 0.5764, 0.0047, 0.939], ["O", 0.3876, 0.6977, 0.323], ["O", 0.4982, 0.1926, 0.6417], ["O", 0.2542, 0.0088, 0.681], ["Ge", 0.3906, 0.5796, 0.0236], ["Ge", 0.8969, 0.5898, 0.2689], ["Hf", 0.4217, 0.5109, 0.3014], ["O", 0.4682, 0.0425, 0.0423], ["N", 0.4849, 0.9616, 0.7953], ["N", 0.3949, 0.7351, 0.9631], ["Hf", 0.8046, 0.1349, 0.5548], ["O", 0.9115, 0.9941, 0.7888], ["O", 0.5148, 0.1168, 0.2805], ["N", 0.1882, 0.7038, 0.7897], ["Ge", 0.2435, 0.7818, 0.9187], ["O", 0.9944, 0.1178, 0.5826], ["O", 0.3068, 0.9545, 0.3251], ["O", 0.9511, 0.151, 0.0112], ["Hf", 0.2075, 0.3632, 0.1672], ["N", 0.0996, 0.1979, 0.8327], ["Ge", 0.679, 0.2634, 0.974], ["N", 0.671, 0.8709, 0.9652], ["O", 0.3711, 0.5725, 0.5511], ["Ge", 0.9883, 0.1405, 0.7395], ["N", 0.8679, 0.2525, 0.7551], ["O", 0.3107, 0.3911, 0.6921], ["O", 0.1333, 0.741, 0.0278], ["Hf", 0.0604, 0.1827, 0.4125], ["Hf", 0.4371, 0.319, 0.8061], ["Ge", 0.1661, 0.9225, 0.2562], ["Ge", 0.1488, 0.6538, 0.1677], ["O", 0.3873, 0.3472, 0.2189], ["O", 0.9245, 0.4909, 0.6617], ["O", 0.6271, 0.3115, 0.3576], ["Hf", 0.9655, 0.8346, 0.4375], ["O", 0.597, 0.7994, 0.4736], ["Hf", 0.5662, 0.7494, 0.8607], ["Hf", 0.0218, 0.6372, 0.7316], ["N", 0.783, 0.3883, 0.9553], ["N", 0.6915, 0.1166, 0.9135], ["O", 0.6959, 0.0189, 0.6645], ["O", 0.4145, 0.3594, 0.4459], ["O", 0.9981, 0.5251, 0.8789], ["O", 0.5664, 0.5566, 0.4012], ["O", 0.6697, 0.7625, 0.707], ["O", 0.3691, 0.4854, 0.8902], ["Hf", 0.2438, 0.6888, 0.4517], ["Ge", 0.5385, 0.0342, 0.6544], ["O", 0.854, 0.9443, 0.5186], ["O", 0.5864, 0.835, 0.2249], ["O", 0.2784, 0.2031, 0.0981], ["Hf", 0.2577, 0.3965, 0.5202], ["O", 0.7846, 0.6595, 0.0731], ["Ge", 0.3302, 0.0236, 0.8118], ["Hf", 0.7606, 0.4004, 0.7095], ["O", 0.1348, 0.8339, 0.5116], ["O", 0.3593, 0.8105, 0.5174], ["O", 0.86, 0.753, 0.3017], ["O", 0.3454, 0.1716, 0.8608], ["O", 0.1033, 0.327, 0.028], ["O", 0.2432, 0.5043, 0.3652], ["Hf", 0.9453, 0.6961, 0.9956], ["O", 0.0778, 0.3408, 0.5144], ["N", 0.9101, 0.8621, 0.0505], ["Hf", 0.4582, 0.2014, 0.1267], ["O", 0.4574, 0.013, 0.5127], ["Hf", 0.5534, 0.6578, 0.5669], ["O", 0.5102, 0.5373, 0.1279], ["O", 0.2348, 0.9488, 0.9148], ["O", 0.1001, 0.2854, 0.2782], ["O", 0.758, 0.5073, 0.2411], ["O", 0.4621, 0.6736, 0.7265], ["Hf", 0.6854, 0.51, 0.067], ["Hf", 0.8489, 0.012, 0.9661], ["Hf", 0.4767, 0.8565, 0.3562], ["Hf", 0.4987, 0.1988, 0.4427], ["O", 0.1386, 0.9965, 0.1258], ["Ge", 0.0064, 0.4872, 0.5266], ["O", 0.9059, 0.747, 0.8195], ["O", 0.9306, 0.7411, 0.5927], ["N", 0.0058, 0.5765, 0.1525], ["O", 0.6592, 0.259, 0.1362], ["O", 0.7634, 0.0195, 0.1694], ["Hf", 0.819, 0.8565, 0.6864], ["O", 0.0627, 0.9944, 0.3621], ["Hf", 0.9676, 0.3377, 0.9077], ["N", 0.2731, 0.549, 0.1346], ["N", 0.9016, 0.517, 0.4128]]}, "run_times": ["r²SCAN and HSE06 on the channel's crystal in our DFT code (8 atoms): 8 s on 16 vCPUs (Intel Xeon).", "melt, quench and vibrations of the glass with PET-MAD, 6 runs (104 atoms): 979 to 2,378 s each on 4 vCPUs (AMD EPYC, Intel Xeon).", "r²SCAN relaxation of the glass in our DFT code, 6 runs (104 atoms): 455 to 1,725 s each on 16 vCPUs (Intel Xeon).", "levels of the glass in our DFT code, once with HSE06 and twice with dielectric-dependent PBE0, 6 runs (104 atoms): 422 to 875 s each on 16 vCPUs (AMD EPYC, Intel Xeon).", "melt and quench of the insulator on the channel with PET-MAD, 10 runs (283 atoms): 790 to 2,731 s each on 16 vCPUs (AMD EPYC, Intel Xeon).", "r²SCAN relaxation of the stack in our DFT code, 10 runs (379 atoms): 293 to 1,492 s each on 16 vCPUs (Intel Xeon)."]}